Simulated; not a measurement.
{"formula": "BaSn3S6", "space_group": "P2_1/m", "property": "phonon spectrum", "method": {"name": "harmonic phonons by finite displacements in r²SCAN+rVV10", "program": "The DFT code for the forces and phonopy 4.13 for the interpolation, with our own scripts for the force constants and sums", "known_error": "In our tests of r²SCAN on insulators without moments, the highest optical frequency at Γ, without any longitudinal shift, was typically 1.3% from the measured one (91 crystals) and the entropy at 298 K 1.2% (62), with nine in ten within about 6 and 4%, but one soft polar mode was 30% too low."}, "notes": ["The force constants are from frozen waves at 8 distinct wavevectors, on a superlattice that is at least 7 Å across.", "The LO–TO splitting is from Born charges and ε∞ found by perturbation theory with r²SCAN.", "On a superlattice under 10 Å across the displacements may be off by 5% or more, since it has few of the long waves on which they rest.", "The sums over the modes are given whether or not the crystal survives to each temperature, and leave out anharmonicity and thermal expansion.", "An instability between the calculated wavevectors could be missed, as could a weak one to a uniform strain.", "The Debye temperature is that of a Debye spectrum with the same mean frequency, and can lie far from the usual one, which rests on the sound waves.", "The dispersion's lines are in the reciprocal axes of the conventional cell, and run from Γ up to the wave that doubles the primitive cell. A point with * is interpolated, which is least sure for the lowest branches, and can make a real mode imaginary. At ζ = 0 the longitudinal modes have their shift for that direction. On a superlattice under 10 Å across, a low mode with * can be off by half or more, as one was in our test of HfVGe.", "Wavevectors q are in the reciprocal axes of the conventional cell.", "The values leave out spin–orbit coupling."], "caution": "The crystal's structure or ground state is in some doubt; see the notes after the results.", "structure": {"cell": {"a": 11.617, "b": 3.894, "c": 11.729, "beta": 112.77}, "sites": [["Ba", "2e", 0.1353, 0.25, 0.3906], ["Sn", "2e", 0.2324, 0.25, 0.7704], ["Sn", "2e", 0.471, 0.25, 0.3415], ["Sn", "2e", 0.8558, 0.25, 0.9909], ["S", "2e", 0.0384, 0.25, 0.8111], ["S", "2e", 0.2573, 0.25, 0.1775], ["S", "2e", 0.4464, 0.25, 0.7447], ["S", "2e", 0.6306, 0.25, 0.5591], ["S", "2e", 0.6751, 0.25, 0.0732], ["S", "2e", 0.8547, 0.25, 0.3921]], "relaxed_in": "r²SCAN+rVV10", "starting_structure": "a calculated one from the Alexandria database"}, "values": {"has_imaginary_modes": false, "highest_frequency_cm-1": 342, "optical_frequencies_at_gamma_cm-1": [35, 47, 47, 48, 59, 59, 61, 63, 66, 72, 74, 74, 75, 85, 91, 111, 116, 119, 123, 132, 138, 150, 150, 156, 164, 168, 170, 174, 176, 179, 183, 184, 190, 196, 208, 209, 214, 218, 218, 223, 230, 238, 253, 268, 269, 270, 274, 282, 283, 292, 298, 305, 306, 308, 320, 324, 341], "frequencies_at_zone_boundary_cm-1": {"q = (1/2, 0, 0)": [28, 32, 32, 34, 47, 47, 50, 53, 56, 59, 60, 68, 71, 74, 75, 76, 90, 92, 95, 114, 119, 123, 128, 142, 148, 149, 160, 163, 169, 172, 175, 176, 178, 186, 186, 190, 195, 208, 214, 216, 218, 222, 227, 231, 241, 262, 268, 269, 270, 275, 283, 285, 292, 297, 303, 311, 313, 322, 332, 342], "q = (0, 0, 1/2)": [29, 29, 31, 34, 37, 41, 47, 54, 58, 59, 67, 72, 74, 74, 77, 79, 87, 89, 100, 109, 117, 117, 131, 143, 148, 158, 165, 167, 171, 172, 176, 179, 180, 186, 187, 190, 194, 204, 208, 214, 218, 218, 228, 238, 248, 262, 269, 269, 270, 274, 282, 287, 290, 298, 307, 308, 318, 322, 324, 342], "q = (1/2, 0, 1/2)": [30, 31, 39, 40, 42, 42, 47, 58, 62, 62, 65, 65, 69, 72, 72, 76, 77, 100, 101, 103, 114, 125, 135, 136, 150, 160, 167, 167, 167, 169, 175, 179, 181, 186, 187, 188, 196, 204, 208, 214, 218, 221, 228, 229, 252, 265, 268, 269, 269, 276, 282, 283, 295, 298, 300, 307, 316, 325, 331, 341], "q = (0, 1/2, 0)": [35, 35, 58, 58, 64, 64, 72, 72, 74, 74, 79, 79, 80, 80, 96, 96, 101, 101, 123, 123, 129, 129, 147, 147, 164, 164, 164, 164, 176, 176, 178, 178, 189, 189, 196, 196, 205, 205, 223, 223, 226, 226, 238, 238, 246, 246, 250, 250, 280, 280, 293, 293, 298, 298, 300, 300, 302, 302, 317, 317], "q = (1/2, 1/2, 1/2)": [36, 36, 55, 55, 65, 65, 72, 72, 76, 76, 80, 80, 85, 85, 93, 93, 99, 99, 119, 119, 133, 133, 148, 148, 162, 162, 166, 166, 174, 174, 178, 178, 189, 189, 198, 198, 205, 205, 224, 224, 227, 227, 242, 242, 243, 243, 250, 250, 280, 280, 292, 292, 297, 297, 301, 301, 302, 302, 317, 317], "q = (1/2, 1/2, 0)": [36, 36, 54, 54, 64, 64, 73, 73, 74, 74, 79, 79, 82, 82, 96, 96, 109, 109, 112, 112, 132, 132, 149, 149, 163, 163, 165, 165, 174, 174, 181, 181, 188, 188, 196, 196, 204, 204, 223, 223, 229, 229, 236, 236, 244, 244, 253, 253, 280, 280, 292, 292, 297, 297, 300, 300, 302, 302, 317, 317], "q = (0, 1/2, 1/2)": [36, 36, 57, 57, 66, 66, 71, 71, 75, 75, 82, 82, 84, 84, 93, 93, 104, 104, 110, 110, 135, 135, 150, 150, 163, 163, 165, 165, 175, 175, 176, 176, 188, 188, 198, 198, 206, 206, 222, 222, 228, 228, 243, 243, 244, 244, 249, 249, 280, 280, 291, 291, 298, 298, 300, 300, 302, 302, 317, 317]}, "dispersion_cm-1": {"(ζ, 0, 0)": {"ζ = 0": [0, 0, 0, 35, 47, 47, 48, 59, 59, 61, 63, 66, 73, 74, 74, 75, 85, 91, 111, 116, 123, 123, 132, 139, 150, 151, 156, 164, 168, 170, 174, 176, 179, 183, 184, 190, 196, 208, 214, 218, 218, 223, 230, 236, 238, 253, 269, 270, 270, 274, 283, 285, 292, 302, 305, 308, 312, 324, 332, 341], "ζ = 1/4*": [14, 19, 29, 35, 47, 48, 48, 49, 61, 61, 63, 67, 71, 72, 75, 79, 88, 90, 103, 116, 121, 124, 129, 141, 149, 149, 158, 164, 168, 171, 175, 177, 178, 185, 185, 190, 196, 208, 214, 217, 218, 222, 229, 231, 241, 258, 269, 269, 270, 274, 283, 285, 292, 301, 303, 310, 312, 323, 332, 341], "ζ = 1/2": [28, 32, 32, 34, 47, 47, 50, 53, 56, 59, 60, 68, 71, 74, 75, 76, 90, 92, 95, 114, 119, 123, 128, 142, 148, 149, 160, 163, 169, 172, 175, 176, 178, 186, 186, 190, 195, 208, 214, 216, 218, 222, 227, 231, 241, 262, 268, 269, 270, 275, 283, 285, 292, 297, 303, 311, 313, 322, 332, 342]}, "(0, ζ, 0)": {"ζ = 0": [0, 0, 0, 35, 47, 47, 48, 59, 59, 61, 65, 66, 72, 74, 75, 77, 85, 91, 111, 116, 119, 123, 132, 138, 150, 155, 156, 164, 170, 174, 176, 179, 183, 184, 190, 196, 204, 208, 209, 218, 218, 223, 230, 238, 245, 253, 268, 270, 274, 282, 283, 289, 292, 298, 305, 306, 308, 320, 324, 341], "ζ = 1/4*": [38, 44, 47, 53, 57, 59, 63, 67, 73, 77, 80, 82, 86, 90, 92, 93, 101, 105, 114, 115, 123, 124, 129, 132, 157, 159, 160, 161, 169, 169, 186, 186, 188, 191, 199, 201, 204, 206, 219, 219, 226, 229, 229, 234, 240, 248, 257, 262, 278, 279, 283, 285, 294, 296, 302, 302, 304, 311, 312, 332], "ζ = 1/2": [35, 35, 58, 58, 64, 64, 72, 72, 74, 74, 79, 79, 80, 80, 96, 96, 101, 101, 123, 123, 129, 129, 147, 147, 164, 164, 164, 164, 176, 176, 178, 178, 189, 189, 196, 196, 205, 205, 223, 223, 226, 226, 238, 238, 246, 246, 250, 250, 280, 280, 293, 293, 298, 298, 300, 300, 302, 302, 317, 317]}, "(0, 0, ζ)": {"ζ = 0": [0, 0, 0, 35, 47, 47, 48, 59, 59, 61, 63, 66, 74, 74, 75, 80, 85, 91, 111, 116, 119, 123, 132, 139, 150, 150, 156, 168, 170, 170, 174, 179, 183, 184, 185, 190, 196, 208, 212, 214, 218, 218, 230, 238, 250, 263, 269, 270, 271, 274, 283, 284, 292, 301, 305, 308, 317, 322, 324, 341], "ζ = 1/4*": [16, 20, 33, 37, 40, 44, 45, 48, 59, 61, 67, 70, 74, 75, 76, 79, 85, 91, 109, 112, 114, 123, 128, 142, 149, 155, 160, 168, 172, 172, 173, 178, 181, 186, 186, 189, 195, 208, 208, 214, 218, 220, 227, 238, 249, 263, 269, 270, 270, 274, 282, 286, 291, 299, 306, 308, 317, 322, 324, 341], "ζ = 1/2": [29, 29, 31, 34, 37, 41, 47, 54, 58, 59, 67, 72, 74, 74, 77, 79, 87, 89, 100, 109, 117, 117, 131, 143, 148, 158, 165, 167, 171, 172, 176, 179, 180, 186, 187, 190, 194, 204, 208, 214, 218, 218, 228, 238, 248, 262, 269, 269, 270, 274, 282, 287, 290, 298, 307, 308, 318, 322, 324, 342]}}, "density_of_states": {"bin_width_cm-1": 20, "percent_of_modes": [0, 2, 7, 11, 7, 6, 5, 4, 9, 8, 6, 8, 5, 5, 8, 7, 2, 0]}, "mean_frequency_cm-1": 174, "mean_frequency_by_element_cm-1": {"Ba": 92, "Sn": 115, "S": 218}, "debye_temperature_of_the_mean_frequency_K": 335, "widest_gap_cm-1": 0, "zero_point_energy_meV_per_atom": 32.5, "vibrational_free_energy_meV_per_atom": {"50 K": 32, "100 K": 27, "200 K": 7, "298 K": -23, "600 K": -159, "1000 K": -399}, "vibrational_entropy_J_per_K_mol_atoms": {"50 K": 4.5, "100 K": 12.3, "200 K": 25.2, "298 K": 34.2, "600 K": 51.0, "1000 K": 63.6}, "isochoric_heat_capacity_J_per_K_mol_atoms": {"50 K": 7.6, "100 K": 15.2, "200 K": 21.4, "298 K": 23.2, "600 K": 24.5, "1000 K": 24.8}, "isochoric_specific_heat_at_298_K_J_per_g_K": 0.339, "mean_on_site_force_constant_N_per_m": {"Ba": 80, "Sn": 128, "S": 99}, "rms_displacement_along_one_axis_at_298_K_Å": {"Ba": 0.106, "Sn": 0.117, "S": 0.111}, "rms_displacement_along_one_axis_at_0_K_Å": {"Ba": 0.04, "Sn": 0.042, "S": 0.054}, "rms_displacement_by_axis_at_298_K_Å": {"Ba": {"a": 0.112, "b": 0.089, "c": 0.113}, "Sn": {"a": 0.118, "b": 0.108, "c": 0.116}, "S": {"a": 0.111, "b": 0.103, "c": 0.112}}}, "ground_state": {"method": "r²SCAN+rVV10", "program": "dft", "energy_above_hull_meV_per_atom": 64, "magnetic_order": "none"}, "notes_on_the_results": {"notes": ["The optical frequencies at Γ are without the shift of the longitudinal modes, which takes none above the highest.", "The zone's boundary is listed only where a wave doubles the cell. The softest mode there has 72% of its kinetic energy on Sn and 19% on S, and moves the atoms mostly along b. Sn moves furthest.", "The spectrum has no gap wider than 6 cm⁻¹.", "The remaining notes are on the crystal's structure and ground state.", "At its size, the gap in r²SCAN+rVV10 is typically 20 to 40% too narrow, by our tests, and can be under half the real one."]}, "run_times": {"this_property": ["r²SCAN+rVV10 single point, 161 runs: from 26 s (20 atoms, 128 k-points) to 3.6 min (40 atoms, 64 k-points) on 16 vCPUs (Intel Xeon), summing to 3.5 h.", "r²SCAN DFPT permittivity and Born charges with their ground state (20 atoms, 48 k-points, further k-points of its own for the field's response): 57 s on 16 vCPUs (Intel Xeon).", "phonopy, phonon spectrum and thermal properties from given force constants (20 atoms): 4 s on 4 vCPUs (AMD EPYC).", "phonopy, phonon density of states from given force constants (20 atoms): 3 s on 4 vCPUs (AMD EPYC).", "phonopy, phonon dispersion from given force constants (20 atoms): 3 s on 4 vCPUs (AMD EPYC).", "Together these used 57 vCPU-hours."]}}